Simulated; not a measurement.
{"formula": "CdGa4Sb4S", "space_group": "R3m", "property": "Seebeck coefficient against doping and temperature", "of": {"carriers": "electrons"}, "method": {"name": "Boltzmann equation at a constant relaxation time, on r²SCAN's bands with spin–orbit coupling and without rVV10", "program": "The DFT code and BoltzTraP2 26.3.1", "known_error": "In our tests on 18 doped crystals with gaps under 1 eV in r²SCAN, it missed 76 measured coefficients by 24 μV/K in the median, and nine in ten by under 100. Our checks add no k-points between the lines that a note describes, so a value can occasionally be off by several times what they show, above all where many bands cross near an edge, as in a supercell."}, "notes": ["The undoped values hang on the gap, and the coefficient above all on the assumption that electrons and holes have the same relaxation time. At 300 K they hold only for a perfect crystal, since a real one's defects can outnumber so few carriers.", "Each mass is that of one parabolic band with as many electrons and the same conductivity or Seebeck coefficient. Those are of the electrons alone, and count the undoped crystal's own among them.", "The values without an axis are for grains of all orientations side by side.", "While one sign of carrier conducts, the coefficient depends on how the relaxation time changes with energy, and not on its length. The second set of values has scattering in proportion to the density of states, which in doped crystals missed measurements by more, nearly always falling short, and sometimes had the wrong sign.", "Doping only moves the Fermi level in the static crystal's bands, which is crude at 10²¹ per cm³. Phonon drag and polarons are left out, and whether the crystal can be so doped or so heated isn't calculated.", "The remaining notes are on the crystal's structure and ground state.", "The ground state's two gaps alone don't show whether spin–orbit coupling has inverted the bands.", "With spin–orbit coupling a gap in r²SCAN+rVV10 is usually too narrow, unless the bands are inverted, so it needn't be nearer the real one than the gap without."], "caution": "Some of these results are doubtful; see the notes after them.", "values": {"net_doping_per_cm3": [1e+18, 1e+19, 1e+20, 1e+21], "seebeck_coefficient_microvolt_per_K": {"300 K": [-143, -59, -52, null], "600 K": [-206, -128, -108, null], "900 K": [-140, -200, -158, null]}, "seebeck_coefficient_with_scattering_by_density_of_states_microvolt_per_K": {"300 K": [-73, 5, 15, null], "600 K": [-140, -19, 6, null], "900 K": [-127, -58, 0, null]}, "seebeck_coefficient_by_axis_microvolt_per_K": {"a": {"300 K": [-141, -65, -48, null], "600 K": [-196, -138, -102, null], "900 K": [-111, -205, -154, null]}, "c": {"300 K": [-147, -45, -75, null], "600 K": [-232, -101, -135, null], "900 K": [-254, -184, -174, null]}}, "conductivity_over_relaxation_time_1e18_per_ohm_m_s": {"300 K": [0.37, 2.1, 11, null], "600 K": [0.32, 1.9, 11, null], "900 K": [0.62, 1.7, 11, null]}, "conductivity_over_relaxation_time_by_axis_1e18_per_ohm_m_s": {"a": {"300 K": [0.39, 2.2, 14, null], "600 K": [0.35, 2.1, 14, null], "900 K": [0.74, 1.9, 13, null]}, "c": {"300 K": [0.32, 1.8, 5.3, null], "600 K": [0.26, 1.5, 6.3, null], "900 K": [0.38, 1.2, 6.8, null]}}, "undoped_seebeck_coefficient_microvolt_per_K": {"300 K": -136, "600 K": -92, "900 K": -95}, "undoped_seebeck_coefficient_with_scattering_by_density_of_states_microvolt_per_K": {"300 K": -370, "600 K": -192, "900 K": -134}, "undoped_seebeck_coefficient_by_axis_microvolt_per_K": {"a": {"300 K": -52, "600 K": -39, "900 K": -57}, "c": {"300 K": -478, "600 K": -303, "900 K": -265}}, "undoped_conductivity_over_relaxation_time_1e18_per_ohm_m_s": {"300 K": 0.0079, "600 K": 0.16, "900 K": 0.57}, "undoped_conductivity_over_relaxation_time_by_axis_1e18_per_ohm_m_s": {"a": {"300 K": 0.0095, "600 K": 0.2, "900 K": 0.69}, "c": {"300 K": 0.0047, "600 K": 0.1, "900 K": 0.31}}, "undoped_carriers_of_each_sign_per_cm3": {"300 K": 1.3e+16, "600 K": 4.1e+17, "900 K": 2e+18}, "fermi_level_above_the_conduction_band_bottom_eV": {"300 K": [0.05, 0.2, 0.46, null], "600 K": [0.0, 0.17, 0.43, null], "900 K": [-0.01, 0.11, 0.39, null]}, "conductivity_mass_in_electron_masses": {"300 K": [0.077, 0.14, 0.25, null], "600 K": [0.1, 0.15, 0.25, null], "900 K": [0.15, 0.17, 0.25, null]}, "seebeck_mass_in_electron_masses": {"300 K": [0.057, 0.093, 0.38, null], "600 K": [0.076, 0.11, 0.42, null], "900 K": [0.13, 0.17, 0.47, null]}, "highest_power_factor_over_relaxation_time_1e10_W_per_m_K2_s": {"300 K": 5.6, "600 K": 21, "900 K": 45}, "doping_at_that_power_factor_per_cm3": {"300 K": 1e+20, "600 K": 2e+20, "900 K": 2e+20}, "seebeck_coefficient_at_that_power_factor_microvolt_per_K": {"300 K": -61, "600 K": -108, "900 K": -141}, "with_a_coefficient_of_at_least_100_microvolt_per_K": {"highest_power_factor_over_relaxation_time_1e10_W_per_m_K2_s": {"300 K": 0.75}, "doping_at_that_power_factor_per_cm3": {"300 K": 1e+18}, "seebeck_coefficient_at_that_power_factor_microvolt_per_K": {"300 K": -130}}, "gap_of_these_bands_eV": 0.22}, "structure": {"cell": {"a": 4.289, "c": 52.38}, "sites": [["Cd", "3a", 0, 0, 0], ["Ga", "3a", 0, 0, 0.1961], ["Ga", "3a", 0, 0, 0.3946], ["Ga", "3a", 0, 0, 0.5969], ["Ga", "3a", 0, 0, 0.7952], ["Sb", "3a", 0, 0, 0.1455], ["Sb", "3a", 0, 0, 0.5463], ["Sb", "3a", 0, 0, 0.7446], ["Sb", "3a", 0, 0, 0.9471], ["S", "3a", 0, 0, 0.3504]], "relaxed_in": "r²SCAN+rVV10", "starting_structure": "a calculated one, made by putting other elements into a structure from the Materials Project or the Crystallography Open Database and relaxing it with the learned potential PET-OMat"}, "ground_state": {"method": "r²SCAN+rVV10", "program": "dft", "energy_above_hull_meV_per_atom": 8, "magnetic_order": "none"}, "notes_on_the_results": {"notes": ["The undoped crystal's own electrons and holes change the coefficient by 10 μV/K or more up to 10¹⁸ per cm³ at 600 K and up to 10¹⁹ at 900 K, and the second set's often at heavier doping and lower temperature too. Those values hang on the gap, and on giving electrons and holes the same relaxation time. r²SCAN usually makes a gap too narrow. HSE06 gives these bands a gap of 0.55 eV.", "The bands have a gap of 0.22 eV, against a gap of 0.43 eV without spin–orbit coupling.", "The sums count the calculated bands' states within 1.2 eV of the band edges, with BoltzTraP2's limit on the Fermi function's argument (fd._FD_XMAX) set to 60. For the second set, our script finds the mean squared velocity at each energy in bins of 0.005 meV, on up to eight randomly shifted k-meshes.", "BoltzTraP2 interpolated the bands from 329 k-points that symmetry leaves distinct, and misses further points near the edges by about 1 meV. The crystal's lattice planes lie up to 17.5 Å apart, so each k-point near a band edge was put on a line of 16 across the zone, at right angles to those planes. As a check, the sums were repeated with lines of half as many, and with a Fourier series that is smoother from one line to the next, and on a coarser mesh of the interpolated bands, each time with other random shifts. That changes the given tables of Seebeck coefficients and conductivities by 4% or less, with a coefficient's size taken as at least 86 μV/K and at most 500.", "A null Seebeck coefficient at one doping is where the Fermi level would lie over 0.5 eV beyond the gap, which wasn't calculated.", "The highest power factor is sought among the dopings of 10¹⁷ to 10²¹ per cm³ that give the coefficient the carriers' own sign, and leave the Fermi level within 0.5 eV of the gap. At 300, 600 and 900 K it is still rising at one of those limits. At 300 K its coefficient is under 100 μV/K in size, so the carriers' own conduction of heat would leave a poor thermoelectric.", "The remaining notes are on the crystal's structure and ground state.", "In r²SCAN+rVV10, a gap as narrow as this crystal's is often half the real one, or less."]}, "run_times": {"this_property": ["r²SCAN single point, 2 runs (10 atoms): 12 s (49 k-points) and 20 s (169 k-points) on 4 vCPUs (AMD EPYC).", "r²SCAN single point with band energies, 2 runs (10 atoms, 100 k-points): 14 s (bands at 8 k-points) and 33 s (bands at 55 k-points) on 4 vCPUs (AMD EPYC).", "r²SCAN+SOC single point with band energies, 6 runs (10 atoms, 100 k-points): from 16 s (bands at 11 k-points) to 1.8 min (bands at 132 k-points) on 16 vCPUs, summing to 5.1 min.", "BoltzTraP2, band interpolation and Boltzmann transport, 4 runs (10 atoms, 26 bands): from 36 s to 71 s (both of those: 329 irreducible k-points) on 4 vCPUs (AMD EPYC), summing to 3.3 min.", "Together these used 1.7 vCPU-hours."]}}